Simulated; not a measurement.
{"material": "LuPd2Si2", "structure_type": "space group I4/mmm", "space_group": "I4/mmm (139)", "method": "Plane-wave PAW DFT, on a perfect, fully ordered crystal. r²SCAN, PBEsol and RPBE each relaxed it at 0 K within its space group, and searched its primitive cell for a lower electronic or magnetic state. Each keeps its own lattice. The main method is r²SCAN, whose lattice and moments any further method takes, with no such search. Spin–orbit coupling is left out unless it's named. Each film or square line is a flawless single crystal at 295 K, with the bulk's bands, and with walls that are assumed to scatter every electron diffusely. Grain boundaries, liners, surface states and confinement are left out, so the narrowest widths only show that model's limit. It's solved in the relaxation-time approximation, in which each state takes the transport time of the nearest patch of the Fermi surface in the bulk's full Boltzmann solution for scattering by phonons. A mean is over 192 evenly spread orientations, as for long grains in series.", "lab_check": "This model passed its lab check on elemental metals' films. With diffuse faces the main method differed from 16 measured rises in resistivity of thin single-crystal films, of 6 elemental metals and nearly all from one laboratory, by 39% on average (12 too low), where our limit for passing is 50%, and gave about half of the one magnet's. It differed from 12 less certain values by a factor of 1.5 on average. An earlier study of this model missed a stricter limit on more films. Lines are unchecked. No compound has a firm check.", "conventional_cell_by_method": {"r²SCAN": {"a_A": 4.0733, "c_A": 9.9464}, "PBEsol": {"a_A": 4.0428, "c_A": 9.9268}, "RPBE": {"a_A": 4.1424, "c_A": 10.0346}}, "primitive_cell_in_r²SCAN": {"vectors_A": [[-2.0367, 2.0367, 4.9732], [2.0367, -2.0367, 4.9732], [2.0367, 2.0367, -4.9732]], "fractional_sites": [["Lu", 0.0, 0.0, 0.0], ["Pd", 0.75, 0.25, 0.5], ["Pd", 0.25, 0.75, 0.5], ["Si", 0.3852, 0.3852, 0.0], ["Si", 0.6148, 0.6148, 0.0]]}, "largest_difference_from_a_fuller_solution_on_the_Cartesian_axes_at_5_to_20_nm_percent": {"r²SCAN": 1.3, "PBEsol": 1.4, "RPBE": 1.3, "r²SCAN with spin–orbit coupling": 1.0}, "widths_nm": [2, 3, 4, 5, 7, 10, 15, 20, 30, 50], "mean_resistivity_uohm_cm": {"r²SCAN": {"bulk": 17.9, "film": [46.8, 38.0, 33.3, 30.4, 26.9, 24.2, 22.0, 20.9, 19.8, 19.0], "line": [79.0, 59.0, 48.8, 42.7, 35.5, 30.1, 25.9, 23.8, 21.7, 20.1]}, "PBEsol": {"bulk": 18.4, "film": [47.0, 38.3, 33.7, 30.8, 27.4, 24.7, 22.5, 21.4, 20.4, 19.5], "line": [78.4, 58.8, 48.9, 42.9, 35.9, 30.6, 26.4, 24.3, 22.3, 20.7]}, "RPBE": {"bulk": 19.4, "film": [49.0, 39.9, 35.1, 32.1, 28.5, 25.7, 23.5, 22.4, 21.3, 20.5], "line": [81.7, 61.3, 50.9, 44.6, 37.3, 31.8, 27.5, 25.3, 23.2, 21.6]}, "r²SCAN with spin–orbit coupling": {"bulk": 18.3, "film": [47.5, 38.6, 33.9, 30.9, 27.4, 24.7, 22.5, 21.4, 20.3, 19.5], "line": [79.9, 59.8, 49.5, 43.3, 36.1, 30.7, 26.4, 24.3, 22.2, 20.6]}}, "least_and_most_of_the_orientations_tried_in_r²SCAN_uohm_cm": {"film": {"5 nm": [14.7, 40.0], "10 nm": [12.1, 31.3], "20 nm": [10.7, 26.6]}, "line": {"5 nm": [20.9, 57.6], "10 nm": [15.0, 39.5], "20 nm": [12.0, 30.5]}}, "by_top_face_in_r²SCAN_uohm_cm": {"(001), with the current along [100]": {"film": {"5 nm": 38.2, "10 nm": 31.0, "20 nm": 26.6}, "line": {"5 nm": 56.9, "10 nm": 39.1, "20 nm": 30.2}}, "(001), with the current at right angles to [100]": {"film": {"5 nm": 38.2, "10 nm": 31.0, "20 nm": 26.6}, "line": {"5 nm": 56.9, "10 nm": 39.1, "20 nm": 30.2}}, "(100), with the current along [010]": {"film": {"5 nm": 36.6, "10 nm": 29.2, "20 nm": 25.5}, "line": {"5 nm": 57.0, "10 nm": 39.1, "20 nm": 30.3}}, "(100), with the current at right angles to [010]": {"film": {"5 nm": 14.7, "10 nm": 12.1, "20 nm": 10.7}, "line": {"5 nm": 20.9, "10 nm": 15.0, "20 nm": 12.0}}, "(110), with the current along [1-11]": {"film": {"5 nm": 19.9, "10 nm": 16.2, "20 nm": 14.3}, "line": {"5 nm": 28.5, "10 nm": 20.3, "20 nm": 16.3}}, "(110), with the current at right angles to [1-11]": {"film": {"5 nm": 28.6, "10 nm": 23.8, "20 nm": 21.2}, "line": {"5 nm": 45.3, "10 nm": 31.9, "20 nm": 25.2}}, "(101), with the current along [010]": {"film": {"5 nm": 39.4, "10 nm": 30.5, "20 nm": 26.0}, "line": {"5 nm": 57.6, "10 nm": 39.5, "20 nm": 30.5}}, "(101), with the current at right angles to [010]": {"film": {"5 nm": 18.1, "10 nm": 14.6, "20 nm": 12.8}, "line": {"5 nm": 24.1, "10 nm": 17.6, "20 nm": 14.3}}, "(111), with the current along [1-10]": {"film": {"5 nm": 33.0, "10 nm": 27.7, "20 nm": 24.8}, "line": {"5 nm": 48.3, "10 nm": 35.9, "20 nm": 29.0}}, "(111), with the current at right angles to [1-10]": {"film": {"5 nm": 16.2, "10 nm": 13.3, "20 nm": 11.8}, "line": {"5 nm": 23.0, "10 nm": 16.5, "20 nm": 13.3}}}, "mean_resistivity_of_a_10_nm_line": {"range_across_methods_as_percent_of_their_mean": 5.3, "over_copper's_in_the_same_functional": {"r²SCAN": 3.71, "PBEsol": 3.81, "RPBE": 3.66, "r²SCAN with spin–orbit coupling": 3.78}}, "mean_resistivity_of_a_5_nm_line": {"range_across_methods_as_percent_of_their_mean": 4.4, "over_copper's_in_the_same_functional": {"r²SCAN": 2.94, "PBEsol": 2.99, "RPBE": 2.89, "r²SCAN with spin–orbit coupling": 2.99}}, "run_times": ["r²SCAN relaxation of the crystal, with a search for lower electronic states, in the DFT code (5 atoms): 458 s on 32 vCPUs (AMD EPYC 9755).", "PBEsol relaxation of the crystal, with a search for lower electronic states, in the DFT code (5 atoms): 152 s on 32 vCPUs (AMD EPYC).", "RPBE relaxation of the crystal, with a search for lower electronic states, in the DFT code (5 atoms): 127 s on 32 vCPUs (AMD EPYC).", "r²SCAN phonons and phonon-limited resistivity, in the DFT code (5 atoms): 3,226 s on 32 vCPUs (AMD EPYC 9755).", "PBEsol phonons and phonon-limited resistivity, in the DFT code (5 atoms): 84 s on one H100.", "RPBE phonons and phonon-limited resistivity, in the DFT code (5 atoms): 669 s on 32 vCPUs (AMD EPYC).", "r²SCAN with spin–orbit coupling phonons and phonon-limited resistivity, in the DFT code (5 atoms): 543 s on one H100."]}